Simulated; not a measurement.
{"formula": "Ta3W2", "space_group": "I4/mmm", "property": "relaxed structure and formation energy", "method": {"name": "r²SCAN", "program": "dft", "known_error": "On alloys and other crystals with few anions or none in our tests, it missed measured formation enthalpies by 0.05 eV per atom and volumes by 1.5% on average. Its competing phases and elements may have used one too. Put on one zero, their energies agreed within 0.13 meV per atom in nine of ten, but about one magnetic run in fifty ended in another state."}, "notes": ["A learned potential took the relaxation's first steps, and DFT finished it. No distortion of lower symmetry was looked for, except any that an order of spins or orbitals brings, so the crystal may be unstable against one.", "The values with spin–orbit coupling rest on a further run, with no atom moved. All the others leave it out.", "The hull is built from a list of measured and predicted phases of these elements, in the same method. Most of those were relaxed by a learned potential and then loosely by DFT, which in a few left the potential's cell as it was.", "In our tests the cohesive energies of 22 transition metals missed by 0.4 eV per atom on average, and a compound carries its elements' errors in proportion.", "The states at the Fermi level are averaged over about 0.1 eV.", "A label such as Ta1 counts that element's sites, in the structure's order.", "The formation energy is relative to bcc Ta and bcc W.", "Our list of phases has no other structure of this formula, so none was compared."], "structure": {"cell": {"a": 3.241, "c": 16.232}, "sites": [["Ta", "2a", 0, 0, 0], ["Ta", "4e", 0, 0, 0.1961], ["W", "4e", 0, 0, 0.4]], "relaxed_in": "r²SCAN", "before_relaxation": {"source": "a calculated one from the Alexandria database", "space_group": "I4/mmm", "cell": {"a": 3.257, "c": 16.281}, "sites": [["Ta", "2a", 0, 0, 0], ["Ta", "4e", 0, 0, 0.1962], ["W", "4e", 0, 0, 0.3999]]}}, "values": {"formation_energy_eV_per_atom": -0.085, "energy_above_hull_meV_per_atom": 5, "cohesive_energy_eV_per_atom": 8.05, "band_gap_eV": 0.0, "states_at_fermi_level_per_eV_per_atom": 0.86, "unenhanced_sommerfeld_coefficient_mJ_per_K2_per_mol_of_atoms": 2.02, "density_g_per_cm3": 17.73, "volume_Å3_per_atom": 17.05, "magnetic_order": "none", "formation_energy_with_spin_orbit_eV_per_atom": -0.082, "band_gap_with_spin_orbit_eV": 0.0, "states_at_fermi_level_with_spin_orbit_per_eV_per_atom": 0.86, "dimensions_of_bonding": 3, "is_polar": false, "nearest_neighbours_Å": {"Ta–W": 2.77}, "neighbours": {"Ta1": "8 W at 2.81 Å and 6 Ta (2 at 3.18 and 4 at 3.24 Å)", "Ta2": "5 W (4 at 2.77 and 1 at 3.31 Å) and 9 Ta (4 at 2.88, 1 at 3.18 and 4 at 3.24 Å)", "W": "9 Ta (4 at 2.77, 4 at 2.81 and 1 at 3.31 Å) and 5 W (4 at 3.24 and 1 at 3.25 Å)"}, "lowest_mixture_of_other_formulas": [{"formula": "Ta2W", "space_group": "I4/mmm", "share_of_atoms": 0.6, "formation_energy_eV_per_atom": -0.079, "structure_is_from": "Alexandria"}, {"formula": "TaW", "space_group": "Imma", "share_of_atoms": 0.4, "formation_energy_eV_per_atom": -0.107, "structure_is_from": "OQMD"}], "energy_above_that_mixture_meV_per_atom": 5}, "measured": ["Measured on Ta0.60W0.40 (alloy, A2 (bcc), Im-3m): Sommerfeld coefficient 3.08 mJ/(K²·mol of atoms) (low-temperature calorimetry)."], "notes_on_the_results": {"notes": ["The relaxed crystal is itself among the listed phases, one from Alexandria.", "No lower state came from starting with parallel or opposed spins."]}, "run_times": {"relaxation_and_ground_state": ["The learned potential PET-MAD, first guess at the structure, which DFT may not use (5 atoms): 10 s on 4 vCPUs (Intel Xeon).", "r²SCAN single point, 16 runs: from 4 s (5 atoms, 100 k-points, spin-polarised) to 30 s (10 atoms, 256 k-points, spin-polarised, light settings) on 4 vCPUs, summing to 3.2 min.", "r²SCAN relaxation, 2 runs (5 atoms): 8 s (512 k-points, 6 steps) and 13 s (1,125 k-points, 5 steps) on 4 vCPUs (Intel Xeon 6975P-C).", "r²SCAN single point with band energies (5 atoms, 576 k-points, bands at 223 k-points): 10 s on 4 vCPUs (Intel Xeon 6975P-C).", "r²SCAN single point with density of states (5 atoms, 243 k-points, 1,944-point k-mesh for the density of states): 11 s on 4 vCPUs (Intel Xeon 6975P-C).", "r²SCAN+SOC single point with density of states (5 atoms, 243 k-points, 1,944-point k-mesh for the density of states): 37 s on 4 vCPUs (Intel Xeon Platinum 8259CL).", "Together these used 19 vCPU-minutes."]}}